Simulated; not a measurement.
{"formula": "MnGe3Br8", "space_group": "R-3m", "property": "effective masses", "method": {"name": "r²SCAN+U+rVV10 without spin–orbit coupling or phonons, as the bare bands' conductivity masses, averaged over each edge's carriers at 300 K", "program": "The DFT code and BoltzTraP2 26.3.1", "known_error": "We have no test on magnets, whose masses depend strongly on the functional and the U."}, "notes": ["A carrier's mass is the harmonic mean over directions.", "The distance to the next band is the least at one k-point, among the states within 0.1 eV of the edge.", "The masses are averaged over magnetic domains.", "The moments are held in their order, which a real crystal may have lost at 300 K. Another order, even of nearly the same energy, can halve or double a heavy mass.", "These masses can depend strongly on the U, and with the same U two codes differed by a quarter in one of our tests. Real carriers in such a crystal may hop as small polarons, which are left out.", "The remaining notes are on the crystal's structure and ground state.", "In our tests on five chlorides and bromides, the gap in r²SCAN with a U was up to 1.5 eV too narrow.", "r²SCAN+U+rVV10 can choose the wrong magnetic order, or give one to a crystal that really has none."], "caution": "Some of these results are doubtful; see the notes after them.", "structure": {"cell": {"a": 7.941, "c": 18.941}, "sites": [["Mn", "3a", 0, 0, 0], ["Ge", "9e", 0.5, 0, 0], ["Br", "6c", 0, 0, 0.248], ["Br", "18h", 0.161, 0.839, 0.0825]], "relaxed_in": "r²SCAN+U+rVV10 (U = 1.7 eV on Mn)", "starting_structure": "a calculated one from the Alexandria database"}, "values": {"electron_mass_mₑ": 0.48, "electron_masses_by_direction_mₑ": {"in the ab plane": 0.33, "along c": 3.1}, "electron_density_of_states_mass_mₑ": 0.66, "effective_density_of_conduction_states_at_300_K_per_cm3": 1.3e+19, "distance_to_the_next_conduction_band_of_its_spin_eV": 0.25, "hole_mass_mₑ": 2.6, "hole_masses_by_direction_mₑ": {"in the ab plane": 2.4, "along c": 3.1}, "hole_density_of_states_mass_mₑ": 8.0, "effective_density_of_valence_states_at_300_K_per_cm3": 5.6e+20, "distance_to_the_next_valence_band_of_its_spin_eV": 0.0}, "ground_state": {"method": "r²SCAN+U+rVV10", "program": "dft", "energy_above_hull_meV_per_atom": 14, "magnetic_order": "antiferromagnetic"}, "notes_on_the_results": {"notes": ["The magnetic cell is twice as large as the crystal's primitive cell. That folds the bands, so the next band can be the same one, brought from another wavevector.", "A check of the slopes at some points suggests that the interpolation makes the holes about 10% too heavy.", "The remaining notes are on the crystal's structure and ground state.", "The crystal's relaxation began in space group C2/m with 12 atoms in the primitive cell, and ended within 0.03 Å of the higher symmetry of space group R-3m.", "The spins lie 7.8 Å or more apart and hardly couple, so they would be paramagnetic at all but the lowest temperatures."]}, "run_times": {"this_property": ["r²SCAN+U+rVV10 single point with band energies, 6 runs (24 atoms, 64 k-points, spin-polarised): from 31 s (bands at 46 k-points) to 2.4 min (bands at 320 k-points) on 16 vCPUs, summing to 9.6 min.", "BoltzTraP2, band interpolation and Boltzmann transport (24 atoms, 16 bands, 638 irreducible k-points): 31 s on 4 vCPUs (AMD EPYC).", "Together these used 2.6 vCPU-hours."]}}